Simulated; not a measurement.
{"formula": "AgBiP2Se6", "space_group": "R-3", "property": "relaxed structure and ground state", "method": {"name": "PBEsol", "program": "VASP 6.6.1", "in_general": "The crystal is relaxed with density functional theory in VASP, a plane-wave PAW code, using PBEsol, a GGA functional, with spin. DFT starts from a learned potential's guess (PET-MAD or PET-OMat) where that lies near the starting structure, and from the starting structure too where the guess goes far. A few collinear magnetic orders are tried wherever a moment survives, and the relaxation keeps the starting symmetry unless such an order lowers it. All this is at 0 K, for perfectly ordered crystals, without zero-point energy, spin–orbit coupling, a Hubbard U or long-range dispersion forces. VASP gives the energies, forces and stresses, and our own optimiser moves the atoms and the cell, with the stress corrected for the finite cutoff.", "caveats": ["Spin–orbit coupling, which is left out, may narrow or close this gap. In our tests on 266 insulators with bismuth, pooled over methods from PBE and r²SCAN to hybrids and G₀W₀, it took 0.45 eV off the gap in the median, and up to 1.7."]}, "structure": {"cell": {"a": 6.605, "c": 39.924}, "sites": [["Ag", "6c", 0, 0, 0.0971], ["Bi", "6c", 0, 0, 0.4114], ["P", "6c", 0, 0, 0.2225], ["P", "6c", 0, 0, 0.2793], ["Se", "18f", 0.014, 0.3914, 0.6266], ["Se", "18f", 0.0038, 0.6399, 0.8713]], "relaxed_in": "PBEsol", "starting_structure": "a measured one from the Crystallography Open Database", "before_relaxation": {"space_group": "R-3", "cell": {"a": 6.652, "c": 39.615}, "sites": [["Ag", "6c", 0, 0, 0.0944], ["Bi", "6c", 0, 0, 0.412], ["P", "6c", 0, 0, 0.2221], ["P", "6c", 0, 0, 0.279], ["Se", "18f", 0.0012, 0.3761, 0.6278], ["Se", "18f", 0.0098, 0.6437, 0.8712]]}}, "values": {"volume_Å3_per_atom": 25.14, "density_g_per_cm3": 5.63, "formation_energy_eV_per_atom": -0.167, "band_gap_eV": 1.14, "least_direct_gap_eV": 1.34, "magnetic_order": "none"}, "measured": ["Measured at an unlisted temperature: a = 6.652 Å and c = 39.615 Å (Gave et al., Inorganic Chemistry, 2005; COD 4327327). The relaxed volume is 0.6% smaller. In the measured cell, the relaxed fractional coordinates put every atom within 0.11 Å of its measured place."], "notes_on_the_results": {"notes": ["Relaxed AgBiP₂Se₆: space group R-3, 20 atoms in the primitive cell, 25.14 Å³ per atom, 5.63 g/cm³", "Neighbours: Ag has 6 Se (3 at 2.70 and 3 at 3.02 Å) [AgSe₆ octahedron, uneven bonds, angles 69 to 100°]. Bi has 6 Se (3 at 2.94 and 3 at 2.96 Å) [BiSe₆ octahedron, angles 78 to 96°]. P1 has 3 Se at 2.21 Å and 1 P at 2.26 Å. P2 has 3 Se at 2.20 Å and 1 P at 2.26 Å. Se1 has 1 P at 2.20 Å, 1 Bi at 2.96 Å and 1 Ag at 3.02 Å. Se2 has 1 P at 2.21 Å, 1 Ag at 2.70 Å and 1 Bi at 2.94 Å. The shortest Ag–Bi distance is 3.89 Å.", "The strongest bonds, judged by their lengths, form layers, and the shortest contact between those is Se–Se at 3.71 Å.", "DFT ends in this structure both from the starting structure and from a learned potential's guess.", "Formation energy: −0.167 eV per atom, from fcc Ag (space group Fm-3m), rhombohedral Bi (space group R-3m), black P (space group Cmce; measured enthalpies usually start from red P or else from white P, which lies higher) and trigonal Se (space group P3_121).", "Magnetism: no moments survive from a start with parallel spins.", "Band gap (PBEsol): 1.14 eV, indirect, from a point near k = (0.14, 0.14, 0) to Γ. At their nearest, the two edges' k-points lie 0.27 Å⁻¹ apart. The least direct gap is 1.34 eV, at Γ. Spin–orbit coupling, which is left out, may narrow or close this gap. In our tests on 266 insulators with bismuth, pooled over methods from PBE and r²SCAN to hybrids and G₀W₀, it took 0.45 eV off the gap in the median, and up to 1.7. Here k is in the reciprocal axes of the conventional cell."]}, "run_times": {"this_calculation": ["VASP, PBEsol single point, 2 runs (20 atoms, 16 k-points, spin-polarised, light settings): 41 to 49 s each on 32 vCPUs (AMD EPYC).", "The learned potential PET-OMat, finite-difference Hessian to precondition DFT's relaxation, 3 runs (20 atoms): 8 to 13 s each on 4 vCPUs (AMD EPYC), summing to 30 s.", "VASP, PBEsol relaxation, 3 runs (20 atoms): from 2.1 min (16 k-points, 4 steps) to 6.7 min (16 k-points, 9 steps) on 32 vCPUs, summing to 12 min.", "VASP, PBEsol single point with band energies (20 atoms, 25 k-points, bands at 43 k-points): 2.0 min on 32 vCPUs (AMD EPYC).", "Together these used 8.5 vCPU-hours."]}}